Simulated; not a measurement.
{"formula": "C10H10BrO5P", "space_group": "P-1", "property": "band gap", "method": {"name": "HSE06, without phonons or spin–orbit coupling, but for the values that name the coupling", "program": "dft", "known_error": ""}, "notes": ["Coordinates of k are in the reciprocal axes of the conventional cell."], "values": {"band_gap_eV": 3.34, "gap_type": "indirect, but nearly direct", "valence_top_at": "zone-boundary point k = (0, 0, 0.5)", "conduction_bottom_at": "zone-boundary point k = (0, 0.5, 0)", "least_direct_gap_eV": 3.36, "least_direct_gap_at": "zone-boundary point k = (0, 0, 0.5)", "band_gap_with_spin_orbit_eV": 3.33}, "structure": {"cell": {"a": 7.07, "b": 7.77, "c": 10.569, "alpha": 68.85, "beta": 83.3, "gamma": 84.66}, "sites": [["C", "2i", 0.0175, 0.109, 0.1736], ["C", "2i", 0.076, 0.7078, 0.4533], ["C", "2i", 0.0886, 0.752, 0.5699], ["C", "2i", 0.0839, 0.2639, 0.3388], ["C", "2i", 0.1345, 0.2107, 0.2302], ["C", "2i", 0.2323, 0.7063, 0.3617], ["C", "2i", 0.2674, 0.7981, 0.59], ["C", "2i", 0.3288, 0.2494, 0.1617], ["C", "2i", 0.4072, 0.7491, 0.3868], ["C", "2i", 0.4255, 0.7959, 0.4998], ["H", "2i", 0.0607, 0.3269, 0.5653], ["H", "2i", 0.0831, 0.9777, 0.7484], ["H", "2i", 0.111, 0.4326, 0.9087], ["H", "2i", 0.1108, 0.0199, 0.1305], ["H", "2i", 0.1936, 0.3318, 0.364], ["H", "2i", 0.2186, 0.6729, 0.2722], ["H", "2i", 0.2874, 0.8297, 0.6787], ["H", "2i", 0.3892, 0.8436, 0.9709], ["H", "2i", 0.4372, 0.1715, 0.4818], ["H", "2i", 0.451, 0.6125, 0.8557], ["P", "2i", 0.1167, 0.7381, 0.9627], ["O", "2i", 0.0252, 0.3359, 0.9077], ["O", "2i", 0.226, 0.5875, 0.9211], ["O", "2i", 0.2485, 0.8557, 1.0023], ["O", "2i", 0.3998, 0.1729, 0.082], ["O", "2i", 0.4183, 0.3687, 0.1929], ["Br", "2i", 0.3759, 0.2576, 0.7343]], "relaxed_in": "r²SCAN+rVV10", "starting_structure": "a measured one from the Crystallography Open Database"}, "ground_state": {"method": "r²SCAN+rVV10", "program": "dft", "energy_above_hull_meV_per_atom": 172, "band_gap_eV": 2.64, "magnetic_order": "none"}, "notes_on_the_results": {"notes": ["The gap with spin–orbit coupling is HSE06's, less the 0.01 eV that the coupling takes from the gap in r²SCAN on this structure."]}, "run_times": {"this_property": ["HSE06 single point with band energies (54 atoms, 24 k-points, bands at 4 k-points): 38 s on 32 vCPUs (Intel Xeon).", "r²SCAN single point, 2 runs (54 atoms): 7 s (24 k-points) and 25 s (90 k-points) on 16 vCPUs.", "r²SCAN single point with band energies, 2 runs (54 atoms, 24 k-points): 9 s (bands at 29 k-points) and 24 s (bands at 107 k-points) on 16 vCPUs (AMD EPYC).", "r²SCAN+SOC single point with band energies (54 atoms, 24 k-points, with a search for the band edges over many further k-points): 24 s on 16 vCPUs (AMD EPYC).", "Together these used 44 vCPU-minutes.", "Of these, the runs added for a study of the band edges with spin–orbit coupling (methods run: r²SCAN, r²SCAN+SOC) used 24 vCPU-minutes.", "A calculation may also rest on runs that weren't added for it."]}}